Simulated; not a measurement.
{"formula": "Sc4Mn2Ga3C3", "space_group": "C2/c", "property": "relaxed structure and formation energy", "method": {"name": "r²SCAN", "program": "dft", "known_error": "On magnetic metals in our tests, it missed measured formation enthalpies by 0.08 eV per atom and volumes by 2% on average. Its competing phases and elements may have used any of our builds. Put on one zero, their energies agreed within 0.13 meV per atom in nine of ten, but about one magnetic run in fifty ended in another state."}, "notes": ["A learned potential took the relaxation's first steps, and DFT finished it. No distortion of lower symmetry was looked for, except any that an order of spins or orbitals brings, so the crystal may be unstable against one.", "The hull is built from a list of measured and predicted phases of these elements, in the same method. Most of those were relaxed by a learned potential and then loosely by DFT, which in a few left the potential's cell as it was.", "In our tests the cohesive energies of 22 transition metals missed by 0.4 eV per atom on average, and a compound carries its elements' errors in proportion.", "The states at the Fermi level are averaged over about 0.1 eV.", "A label such as Sc1 counts that element's sites, in the structure's order.", "Our list of phases has no other structure of this formula, so none was compared.", "r²SCAN can give a metal moments that are too large, or that the real one lacks, and can choose the wrong order."], "values": {"formation_energy_eV_per_atom": -0.528, "energy_above_hull_meV_per_atom": 27, "cohesive_energy_eV_per_atom": 5.02, "band_gap_eV": 0.0, "states_at_fermi_level_per_eV_per_atom": 0.17, "unenhanced_sommerfeld_coefficient_mJ_per_K2_per_mol_of_atoms": 0.4, "density_g_per_cm3": 5.07, "volume_Å3_per_atom": 14.61, "magnetic_order": "antiferromagnetic", "kind_of_order_is_decided_in_this_method": true, "net_moment_μB_per_formula_unit": 0.0, "dimensions_of_bonding": 3, "is_polar": false, "nearest_neighbours_Å": {"Mn–C": 2.04, "Sc–C": 2.23, "Ga–Ga": 2.59}, "neighbours": {"Sc1 and Sc2": "3 C at 2.23 to 2.27 Å, 3 Ga at 2.89 to 2.91 Å, 4 Mn at 2.92 to 3.25 Å and 5 Sc at 3.09 to 3.23 Å", "Mn": "3 C (2 at 2.04 and 1 at 2.06 Å), 1 Mn at 2.76 Å, 3 Ga (2 at 2.76 and 1 at 2.80 Å) and 8 Sc at 2.92 to 3.25 Å", "Ga1 and Ga2": "2 Ga at 2.59 to 2.60 Å, 2 Mn at 2.76 to 2.80 Å and 4 Sc at 2.89 to 2.91 Å", "C1": "2 Mn at 2.06 Å and 4 Sc (2 at 2.23 and 2 at 2.24 Å) [CMn₂Sc₄ octahedron, angles 85 to 95°]", "C2": "2 Mn at 2.04 Å (85° apart) and 4 Sc at 2.24 to 2.27 Å [CMn₂Sc₄ octahedron, angles 85 to 99°]"}, "lowest_mixture_of_other_formulas": [{"formula": "Sc2Mn4Ga3C3", "space_group": "C2/c", "share_of_atoms": 0.423, "formation_energy_eV_per_atom": -0.405, "structure_is_from": "OQMD"}, {"formula": "Sc3GaC", "space_group": "Pm-3m", "share_of_atoms": 0.206, "formation_energy_eV_per_atom": -0.786, "structure_is_from": "the Materials Project"}, {"formula": "Sc3MnC4", "space_group": "Immm", "share_of_atoms": 0.206, "formation_energy_eV_per_atom": -0.554, "structure_is_by_analogy": true}, {"formula": "Sc3Ga5", "space_group": "Pnma", "share_of_atoms": 0.165, "formation_energy_eV_per_atom": -0.655, "structure_is_from": "the Materials Project"}], "energy_above_that_mixture_meV_per_atom": 27}, "structure": {"cell": {"a": 9.531, "b": 5.517, "c": 13.717, "beta": 103.57}, "sites": [["Sc", "8f", 0.116, 0.0776, 0.0944], ["Sc", "8f", 0.2152, 0.0851, 0.4057], ["Mn", "8f", 0.0608, 0.4139, 0.925], ["Ga", "4e", 0, 0.8536, 0.25], ["Ga", "8f", 0.1356, 0.4467, 0.2475], ["C", "4c", 0.25, 0.25, 0], ["C", "8f", 0.0786, 0.2639, 0.4998]], "relaxed_in": "r²SCAN", "before_relaxation": {"source": "a calculated one from the Open Quantum Materials Database", "space_group": "C2/c", "cell": {"a": 9.411, "b": 5.512, "c": 13.42, "beta": 103.38}, "sites": [["Sc", "8f", 0.1154, 0.0747, 0.0972], ["Sc", "8f", 0.2133, 0.0871, 0.4027], ["Mn", "8f", 0.0669, 0.4109, 0.9308], ["Ga", "4e", 0, 0.8463, 0.25], ["Ga", "8f", 0.1368, 0.445, 0.2488], ["C", "4c", 0.25, 0.25, 0], ["C", "8f", 0.0757, 0.273, 0.5002]]}}, "notes_on_the_results": {"notes": ["Through its 3 C, each Sc shares edges with 2 Sc and 1 Mn, and corners with 5 Sc (Sc–C–Sc 89 to 180°) and 4 Mn. Through its 3 C, Mn shares edges with 2 Sc and 1 Mn, and corners with 8 Sc and 1 Mn (Mn–C–Mn 180°). That count leaves out Ga.", "The formation energy is relative to hcp Sc (ferromagnetic in r²SCAN, unlike the real metal; the moments lower that metal by about 40 meV per Sc atom), antiferromagnetic δ-Mn (lower in r²SCAN than its usual form), α-Ga and graphite."]}, "run_times": {"relaxation_and_ground_state": ["The learned potential PET-OMat, first guess at the structure, which DFT may not use (24 atoms): 10 s on 4 vCPUs (Intel Xeon).", "r²SCAN single point, 15 runs: from 15 s (24 atoms, 144 k-points, light settings) to 3.5 min (24 atoms, 300 k-points, spin-polarised) on 16 vCPUs (Intel Xeon), summing to 19 min.", "r²SCAN relaxation, 4 runs: from 51 s (24 atoms, 120 k-points, 7 steps) to 2.4 min (24 atoms, 120 k-points, spin-polarised, 6 steps) on 16 vCPUs (Intel Xeon), summing to 6.4 min.", "r²SCAN single point with band energies (24 atoms, 300 k-points, bands at 164 k-points, spin-polarised): 3.9 min on 16 vCPUs (Intel Xeon).", "Together these used 7.7 vCPU-hours."]}}